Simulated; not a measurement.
{"formula": "Am2TaVO6", "space_group": "P2_1/c", "property": "relaxed structure and formation energy", "method": {"name": "r²SCAN+U (U = 1 eV on V)", "program": "dft", "known_error": "On oxides and halides with a U in our tests, it missed measured formation enthalpies by 0.03 eV per atom and volumes by 1% on average."}, "notes": ["DFT took every step of the relaxation. No distortion of lower symmetry was looked for, except any that an order of spins or orbitals brings, so the crystal may be unstable against one.", "The values with spin–orbit coupling rest on a further run, with no atom moved and the spins started along c. All the others leave it out. With Pa to Cm we haven't tested the coupling's effect on the formation energy against measurement, and it can differ much between functionals and between programs.", "The hull is built from a list of measured and predicted phases of these elements, in the same method. Most of those were relaxed by a learned potential and then loosely by DFT, which in a few left the potential's cell as it was.", "The energies of the metals with a U, and of O₂, F₂ and Cl₂, each have a shift that is fitted to measured formation enthalpies.", "The density takes Am's mass number as 243.", "The states at the Fermi level are averaged over about 0.1 eV.", "A label such as O1 counts that element's sites, in the structure's order.", "Nearly all the compounds of Am from which the hull is built are copies of like elements' compounds, so a missing competing phase is likelier than usual.", "A partly filled 5f shell has several states in r²SCAN, and a calculation can end in one that is up to 0.1 eV per atom above the lowest, with another gap and another ranking of the magnetic orders. An order of the 5f electrons can distort a crystal far more here than it really does: in our tests it strained a cubic one by 3.5%. In our tests against measurement, r²SCAN bound trivalent americium too weakly, by about 0.8 eV for each Am atom, and tetravalent by 0.4. So it can make americium divalent where it really isn't.", "The moments on americium are the spins alone, without the orbital moment. In trivalent americium, the usual kind, the orbital moment cancels the spin, so americium may really have no moment.", "Americium has no stable isotope, so this crystal is radioactive.", "r²SCAN puts the filled 5f levels of americium too high and the empty ones too low, which can close a gap, and then makes its magnetic order unreliable.", "r²SCAN+U can choose the wrong magnetic order, or give one to a crystal that really has none."], "caution": "Some of these results are doubtful; see the notes after them.", "values": {"formation_energy_eV_per_atom": -3.126, "energy_above_hull_meV_per_atom": 0, "band_gap_eV": 0.0, "states_at_fermi_level_per_eV_per_atom": 0.76, "unenhanced_sommerfeld_coefficient_mJ_per_K2_per_mol_of_atoms": 1.79, "density_g_per_cm3": 10.65, "volume_Å3_per_atom": 12.69, "magnetic_order": "ferrimagnetic", "kind_of_order_is_decided_in_this_method": true, "net_moment_μB_per_formula_unit": 10.0, "formation_energy_with_spin_orbit_eV_per_atom": -3.128, "band_gap_with_spin_orbit_eV": 0.0, "states_at_fermi_level_with_spin_orbit_per_eV_per_atom": 0.91, "dimensions_of_bonding": 3, "is_polar": false, "nearest_neighbours_Å": {"Ta–O": 1.99, "V–O": 2.11, "Am–O": 2.4}, "neighbours": {"Am": "8 O at 2.40 to 2.79 Å [2 more O at 3.24 to 3.31 Å]", "Ta": "6 O (4 at 1.99 and 2 at 2.00 Å) [TaO₆ octahedron]", "V": "6 O (2 at 2.11, 2 at 2.12 and 2 at 2.13 Å) [VO₆ octahedron]", "O1": "1 Ta at 1.99 Å, 1 V at 2.11 Å (Ta–O–V 152°) and 2 Am at 2.40 and 2.50 Å", "O2": "1 Ta at 2.00 Å, 1 V at 2.13 Å (Ta–O–V 151°) and 3 Am (1 at 2.44, 1 at 2.70 and 1 at 2.79 Å)", "O3": "1 Ta at 1.99 Å, 1 V at 2.12 Å (Ta–O–V 152°) and 3 Am (1 at 2.44 and 2 at 2.73 Å)"}, "shortest_distances_of_other_pairs_Å": {"Am–V": 3.26, "Am–Ta": 3.27, "Am–Am": 3.93, "Ta–V": 3.98}, "lowest_mixture_of_other_formulas": [{"formula": "Am3TaO7", "space_group": "Cmcm", "share_of_atoms": 0.55, "formation_energy_eV_per_atom": -3.388, "structure_is_by_analogy": true}, {"formula": "AmTaO4", "space_group": "P2_1/c", "share_of_atoms": 0.3, "formation_energy_eV_per_atom": -3.38, "structure_is_by_analogy": true}, {"formula": "VO", "space_group": "Pmmn", "share_of_atoms": 0.1, "formation_energy_eV_per_atom": -2.125, "structure_is_from": "the Materials Project"}, {"formula": "V", "share_of_atoms": 0.05}], "energy_above_that_mixture_meV_per_atom": -36}, "structure": {"cell": {"a": 5.578, "b": 5.714, "c": 9.699, "beta": 124.8}, "sites": [["Am", "4e", 0.2601, 0.0476, 0.7513], ["Ta", "2a", 0, 0, 0], ["V", "2d", 0.5, 0, 0.5], ["O", "4e", 0.1586, 0.0244, 0.2427], ["O", "4e", 0.2384, 0.7125, 0.0451], ["O", "4e", 0.3307, 0.1951, 0.0402]], "relaxed_in": "r²SCAN+U (U = 1 eV on V)", "before_relaxation": {"source": "a guess, made by putting other elements into another crystal's structure, with its cell estimated from like compounds, by learned potentials and a fit to DFT's volumes", "space_group": "I4/m", "cell": {"a": 5.602, "c": 8.111}, "sites": [["Am", "4d", 0, 0.5, 0.25], ["Ta", "2a", 0, 0, 0], ["V", "2b", 0, 0, 0.5], ["O", "4e", 0, 0, 0.2478], ["O", "8h", 0.193, 0.3015, 0]]}}, "notes_on_the_results": {"notes": ["The crystal's relaxation began in space group I4/m with 10 atoms in the primitive cell, and didn't keep that symmetry.", "Through its 8 O, Am shares faces with 1 Ta and 1 V, edges with 4 Am, 2 Ta and 2 V, and corners with 6 Am, 1 Ta and 1 V. Through its 6 O, Ta shares faces with 2 Am, edges with 4 Am, and corners with 2 Am and 6 V. Through its 6 O, V shares faces with 2 Am, edges with 4 Am, and corners with 2 Am and 6 Ta.", "The formation energy is relative to distorted double hcp Am (antiferromagnetic in r²SCAN, unlike the real metal), bcc Ta, V's fitted energy and O₂'s fitted energy.", "Another structure of this formula, one built by analogy with a form of Sr₂TaVO₆, in space group C2/m, lies 10 meV per atom above the crystal.", "The lowest calculated mixture of competing phases rests on the fitted energy of V, with which that metal's compounds are usually off by 0.1 eV for each of its atoms, and seldom by over 0.3. Alloys and other metal-rich compounds of V are left out in r²SCAN+U, and one of them might lower the mixture.", "Against the structure on which the magnetic orders were first compared, the lowest one's relaxation strains the crystal by up to 1.6% and shifts atoms by up to 0.52 Å.", "Occupations of the d shells' natural orbitals, out of 1 for each spin, with U = 1 eV on V: V, majority 0.96, 0.95, 0.93, 0.15 × 2 and minority 0.13 × 2, 0.06, 0.05, 0.04.", "The electrons with a U may settle in several states, and this is the lowest that a search found in this cell. The orbitals with a U have less symmetry than the starting structure, and the atoms were free to follow.", "The crystal comes out as a metal with its U, which suits insulators: a U favours moments, and an order of charges or orbitals that would open a gap can be missed."]}, "run_times": {"relaxation_and_ground_state": ["r²SCAN+U single point, 23 runs (spin-polarised): from 13 s (10 atoms, 4×4×4 k-mesh) to 1.7 min (10 atoms, 5×5×5 k-mesh, light settings) on 4 vCPUs, summing to 19 min.", "r²SCAN+U single point, 34 runs (spin-polarised): from 8 s (20 atoms, 72 k-points, light settings) to 9.3 min (20 atoms, 500 k-points) on 16 vCPUs, summing to 64 min.", "r²SCAN+U search for the lowest filling of the orbitals, 3 runs (spin-polarised, light settings): from 44 s (20 atoms, 12 k-points) to 3.1 min (10 atoms, 3×3×3 k-mesh) on 4 vCPUs (Intel Xeon), summing to 4.8 min.", "r²SCAN+U relaxation, 13 runs (spin-polarised): from 89 s (10 atoms, 300 k-points, 8 steps) to 32 min (20 atoms, 150 k-points, 20 steps) on 16 vCPUs, summing to 2.1 h.", "r²SCAN+U single point with band energies, 3 runs (20 atoms, 500 k-points, spin-polarised): from 3.4 min (bands at 10 k-points) to 4.9 min (bands at 261 k-points) on 16 vCPUs (Intel Xeon), summing to 12 min.", "r²SCAN+U single point with density of states (20 atoms, 72 k-points, 576-point k-mesh for the density of states, spin-polarised): 72 s on 16 vCPUs (Intel Xeon).", "r²SCAN+U+SOC single point with density of states (20 atoms, 72 k-points, 576-point k-mesh for the density of states): 22 min on 32 vCPUs (Intel Xeon).", "Together these used 67 vCPU-hours."]}}